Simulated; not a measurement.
{"formula": "NbRh2Au", "space_group": "Pmmn", "property": "Bader charges", "method": {"name": "r²SCAN, with Bader's analysis of the density", "program": "our DFT code", "known_error": "In our tests on over 100 crystals, our DFT code's and VASP's mean charges of an element differed by 0.01 e in the median, and by about 0.3 e at most, in perchlorates, where our DFT code's match a calculation with all the electrons."}, "notes": ["A Bader charge is not an oxidation state: in a salt it's usually smaller, and in an alloy it also counts how the atoms share the space.", "Our own script averages the atoms' charges, and gives any maximum of the density on a bond between two like atoms of a non-metal or metalloid to those atoms.", "Electrons between the atoms, as in an electride, count as an atom's unless the density has a maximum there.", "The values leave out spin–orbit coupling."], "values": {"mean_charges_e": {"Nb": 1.5, "Rh": -0.43, "Au": -0.64}, "mean_basin_volumes_Å3": {"Nb": 12.5, "Rh": 15.7, "Au": 17.6}}, "structure": {"origin_choice": 2, "cell": {"a": 4.473, "b": 5.75, "c": 4.779}, "sites": [["Nb", "2a", 0.25, 0.25, 0.191], ["Rh", "4e", 0.25, 0.0037, 0.6773], ["Au", "2b", 0.25, 0.75, 0.1766]], "relaxed_in": "r²SCAN", "starting_structure": "a calculated one from the Alexandria database"}, "ground_state": {"method": "r²SCAN", "program": "our DFT code", "energy_above_hull_meV_per_atom": 28, "magnetic_order": "none"}, "run_times": {"this_property": ["Our DFT code, r²SCAN single point with Bader charges (8 atoms, 672 k-points): 25 s on 4 vCPUs (AMD EPYC)."]}}